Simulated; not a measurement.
{"formula": "Ag2Ga2Te3Se", "space_group": "C2", "property": "point defect", "of": {"defect": "Se vacancy"}, "method": {"name": "DD-RSH-CAM supercell at one k-point, with the atoms held where r²SCAN+rVV10 left them after a search in PBEsol, and corrected for its size", "program": "VASP 6.6.1, with our DFT code for the band gap and the permittivities, and pydefect 0.10.1 for the correction", "known_error": "Seven anion vacancies' levels were 0.2 eV from measured ones on average."}, "notes": ["Charges from +2 to −2 were calculated, in a supercell of 48 atoms whose images lie 11.6 Å apart. There, at one mean-value k-point, away from Γ, VASP relaxed 13 defect structures with PBEsol, and then, with r²SCAN+rVV10, the best at each charge that the defect held. A relaxation stops, often at its first step in the second functional, once it is predicted to gain under 4 meV more in the first or 8 meV in the second, and that gain is counted. One that runs out of steps may have up to 50 meV left. The size correction (after Kumagai and Oba) uses a static permittivity of 11.6 to 12.0 by axis.", "Only the nearest neighbours are listed, so longer bonds may be left out.", "The remaining notes are on the crystal's structure and ground state.", "r²SCAN+rVV10 puts Cu's and Ag's filled d levels too high, so such a compound's gap is typically 0.6 to 1.1 eV too narrow, and can close.", "With spin–orbit coupling a gap in r²SCAN+rVV10 is usually too narrow, so it needn't be nearer the real one than the gap without."], "caution": "Some of these results are doubtful; see the notes after them.", "values": {"host_band_gap_eV": 1.57, "stable_charges": [2, 0, -1, -2], "transition_levels": [{"charges": "+2/0", "above_valence_band_eV": 0.29, "below_conduction_band_eV": 1.28}, {"charges": "0/-1", "above_valence_band_eV": 0.91, "below_conduction_band_eV": 0.66}, {"charges": "-1/-2", "above_valence_band_eV": 1.26, "below_conduction_band_eV": 0.31}]}, "structure": {"cell": {"a": 13.197, "b": 6.291, "c": 6.198, "beta": 117.02}, "sites": [["Ag", "4c", 0.1179, 0, 0.857], ["Ga", "4c", 0.1218, 0.4778, 0.3822], ["Te", "2a", 0, 0.7118, 0], ["Te", "4c", 0.2499, 0.7345, 0.7341], ["Se", "2b", 0, 0.2663, 0.5]], "relaxed_in": "r²SCAN+rVV10", "starting_structure": "a calculated one from the Open Quantum Materials Database"}, "ground_state": {"method": "r²SCAN+rVV10", "program": "our DFT code", "energy_above_hull_meV_per_atom": 9, "magnetic_order": "none"}, "notes_on_the_results": {"notes": ["VASP then ran DD-RSH-CAM on five of the defect's structures and on the perfect cell, with the atoms held. Those are the states that were stable in r²SCAN or might become so, and the hybrid hasn't tested any other charge. The valence-band top is the perfect cell's highest level, moved by r²SCAN's step from its k-point to the true top, and the gap of 1.6 eV is DD-RSH-CAM's by our DFT code. These values leave out spin–orbit coupling, which narrows the ground state's gap by 0.14 eV. DD-RSH-CAM's share of exact exchange falls from 100% at short range to 11% at long range, which is the inverse of the crystal's electronic permittivity, and is half way between at 0.4 Å.", "As the Fermi level rises through the gap, the defect's charge goes from +2 to 0, then −1, then −2. (+2/0) lies 0.29 eV above the valence-band top and 1.28 eV below the conduction-band bottom. It takes more than one electron at once (negative U), and there the charge +1 lies 0.83 eV higher. (0/−1) lies 0.91 eV above the valence-band top and 0.66 eV below the conduction-band bottom. (−1/−2) lies 1.26 eV above the valence-band top and 0.31 eV below the conduction-band bottom.", "Counting from the valence-band top, the study from r²SCAN+rVV10's energies, in HSE06's gap of 1.3 eV, has (+2/0) at 0.11 eV; (0/−1) at 0.47 eV; (−1/−2) at 1.09 eV. That puts (+2/0) 1.15 eV, (0/−1) 0.79 eV and (−1/−2) 0.16 eV below HSE06's conduction-band bottom.", "At a charge of +2, its 2 nearest Ga (at first 2.44 Å away) move about 0.75 Å outwards, and its 2 nearest Ag (at first 2.65 Å away) move about 0.7 Å outwards. At a charge of 0, its 2 nearest Ga (at first 2.44 Å away) move about 0.6 Å inwards, and its 2 nearest Ag (at first 2.65 Å away) move about 0.65 Å outwards. At a charge of −1, with one unpaired electron and 55% of the atoms' spin on two Ga and two Te, one Ag atom nearby moves 1.1 Å towards the site, and then has 1 Ag at 2.73 Å, 2 Ga at 2.76 to 2.91 Å and 2 Te at 2.94 to 3.02 Å, while one other Ag atom moves 1.1 Å towards the site. At a charge of −2, one Ag atom nearby moves 1.1 Å towards the site, and then has 2 Ga at 2.69 to 2.89 Å, 1 Ag at 2.74 Å and 2 Te at 2.93 to 3.06 Å, while one other Ag atom moves 1.1 Å towards the site.", "That near the valence-band top, and at so high a charge, (+2/0) may not lie in the gap at all, given the error of the correction for the cell's size."]}, "run_times": {"this_property": ["Our DFT code, r²SCAN DFPT permittivity and Born charges with their ground state (8 atoms, 180 k-points, further k-points of its own for the field's response): 3.7 min on 16 vCPUs (AMD EPYC).", "Our DFT code, RPA@r²SCAN dielectric matrix at one q-point with its ground state (8 atoms, 4 k-points, 956 empty bands, 150 eV screening cutoff): 22 s on 16 vCPUs (AMD EPYC).", "Our DFT code, DD-RSH-CAM single point (8 atoms, 75 k-points): 2.4 min on 16 vCPUs (AMD EPYC).", "Our DFT code, DD-RSH-CAM's screened stand-in single point with band energies (8 atoms, 75 k-points, bands at 1 k-point): 2.8 min on 16 vCPUs (AMD EPYC).", "Our DFT code, r²SCAN single point, 2 runs (8 atoms): 12 s (48 k-points) and 27 s (180 k-points) on 4 vCPUs (AMD EPYC).", "Our DFT code, r²SCAN single point with band energies (8 atoms, 120 k-points, bands at 157 k-points): 16 s on 16 vCPUs (AMD EPYC).", "Our DFT code, r²SCAN single point with band energies, 2 runs (8 atoms): 22 s (120 k-points, bands at 5 k-points) and 23 s (75 k-points, bands at 4 k-points) on 4 vCPUs (AMD EPYC).", "Our DFT code, HSE06 single point with band energies (8 atoms, 75 k-points, bands at 1 k-point): 2.2 min on 16 vCPUs (AMD EPYC).", "Our DFT code, HSE06 single point (8 atoms, 75 k-points): 2.1 min on 16 vCPUs (AMD EPYC).", "Our DFT code, r²SCAN DFPT Γ-point phonons, permittivity and Born charges with their ground state (8 atoms, 180 k-points, further k-points of its own for the field's response): 4.6 min on 16 vCPUs (AMD EPYC).", "pydefect, finite-size charge corrections, 18 runs: 2 to 3 s each on 4 vCPUs, summing to 45 s.", "Its runs, timed or not, include those on the perfect crystal, and the semilocal search for the defect's structures."]}}